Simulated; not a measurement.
{"formula": "WRh2Pt4", "space_group": "C2/m", "property": "electric field gradients and quadrupole couplings", "method": {"name": "r²SCAN", "program": "dft", "known_error": "These runs use's own PAW data, which differ from the ground state's."}, "notes": ["The gradients are for atoms at rest. Vzz is the tensor's principal value of largest size. A site's number counts its element's sites in the structure's order.", "Spin–orbit coupling is left out, which can move the gradients at and beside W and Pt. In our tests it moved some heavy elements' by next to nothing, and Bi's in Bi₂Se₃ by over half."], "caution": "Some of these results are doubtful; see the notes after them.", "values": {"sites": {"W": {"Vzz_1e21_V_per_m2": -2.5, "asymmetry": 0.38}, "Rh": {"Vzz_1e21_V_per_m2": -3.27, "asymmetry": 0.47}, "Pt1": {"Vzz_1e21_V_per_m2": 4.39, "asymmetry": 0.16, "Vzz_axis": "along its bonds to Rh and W"}, "Pt2": {"Vzz_1e21_V_per_m2": -4.54, "asymmetry": 0.62, "Vzz_axis": "at 51° to its shortest bond (to Rh)"}}}, "structure": {"cell": {"a": 8.72, "b": 3.875, "c": 6.212, "beta": 98.67}, "sites": [["W", "2a", 0, 0, 0], ["Rh", "4i", 0.2883, 0, 0.8711], ["Pt", "4i", 0.1479, 0, 0.4186], ["Pt", "4i", 0.434, 0, 0.281]], "relaxed_in": "r²SCAN", "starting_structure": "a calculated one from the Alexandria database"}, "ground_state": {"method": "r²SCAN", "program": "dft", "energy_above_hull_meV_per_atom": 25, "magnetic_order": "none"}, "notes_on_the_results": {"notes": ["By Löwdin's projections in the DFT code, Pt1's d orbitals hold 8.92 electrons, and dxy + dx²−y² − (dxz + dyz)/2 − dz² is +0.05, with z along the axis of Vzz; Pt2's d orbitals hold 8.90 electrons, and dxy + dx²−y² − (dxz + dyz)/2 − dz² is −0.03, with z along the axis of Vzz. These counts move charge from anions to cations, so they compare only between sites with like neighbours, and to about 0.03 electron. A positive imbalance makes Vzz more positive, but uneven p orbitals, which aren't counted, often outweigh it.", "The gradient at Pt1 and Pt2 is what is left of large parts that cancel.", "At W and Rh, a coarser mesh of k-points may change the gradient by up to a quarter, or by 0.04 × 10²¹ V/m² where it is small.", "We haven't compared a gradient at W, Pt1 and Pt2 with measurement, so the known error doesn't cover it."]}, "run_times": {"this_property": ["r²SCAN single point with electric field gradients (7 atoms, 4,032 k-points): 77 s on 16 vCPUs (Intel Xeon).", "r²SCAN single point with electric field gradients on a coarser k-mesh as a check (7 atoms, 1,920 k-points): 1.8 min on 4 vCPUs (Intel Xeon).", "r²SCAN single point (7 atoms, 864 k-points): 13 s on 16 vCPUs (AMD EPYC).", "Together these used 31 vCPU-minutes."]}}